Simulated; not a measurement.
{"formula": "HfCoZn", "space_group": "Cmcm", "property": "magnetic ground state among collinear orders", "method": {"name": "r²SCAN", "program": "dft", "known_error": "On metals of V to Ni other than oxides and halides in our tests, it told rightly whether a magnet has a net moment or is an antiferromagnet in 82 of 96, made strong magnets' net moments 14% too large on average, and gave moments to 13 of 22 that have no magnetic order. Its competing phases and elements may have used one too. Put on one zero, their energies agreed within 0.13 meV per atom in nine of ten, but about one magnetic run in fifty ended in another state."}, "notes": ["The values leave out spin–orbit coupling."], "structure": {"cell": {"a": 3.981, "b": 8.879, "c": 5.027}, "sites": [["Hf", "4c", 0, 0.2914, 0.25], ["Co", "4c", 0, 0.5965, 0.25], ["Zn", "4a", 0, 0, 0]], "relaxed_in": "r²SCAN", "starting_structure": "a calculated one from the Alexandria database"}, "values": {"magnetic_order": "none", "kind_of_order_is_decided_in_this_method": true, "net_moment_μB_per_formula_unit": 0.0}, "ground_state": {"method": "r²SCAN", "program": "dft", "energy_above_hull_meV_per_atom": 0}, "notes_on_the_results": {"notes": ["No lower state came from starting with parallel or opposed spins."]}}